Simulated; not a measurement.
{"formula": "Zr6PdSn2", "space_group": "P-62m", "property": "Mössbauer parameters", "of": {"nucleus": "119Sn"}, "method": {"name": "r²SCAN", "program": "dft", "known_error": "In our tests its isomer shifts missed 27 measured ones by 0.12 mm/s on average, and its splittings were typically a quarter off, and too large for tin(II)."}, "notes": ["The parameters are for atoms at rest. Velocities are for the γ ray of 23.87 keV. The splitting has the sign of eQVzz, for the excited level's tabulated quadrupole moment Q of −132 mb (Stone, IAEA, INDC(NDS)-0833, 2021).", "The isomer shift is against CaSnO₃ or SnO₂, from the density at the nucleus by a straight line that is fitted to the measured shifts of 27 sites. How well it ranks similar crystals hasn't been tested.", "Spin–orbit coupling is left out, which can move the gradients at and beside Sn. In our tests it moved some heavy elements' by next to nothing, and Bi's in Bi₂Se₃ by over half."], "values": {"sites": {"Sn": {"isomer_shift_mm_per_s": 1.71, "quadrupole_splitting_mm_per_s": -1.14, "Vzz_1e21_V_per_m2": 13.7, "asymmetry": 0, "Vzz_axis": "along c"}}}, "structure": {"cell": {"a": 8.016, "c": 3.575}, "sites": [["Zr", "3f", 0.402, 0, 0], ["Zr", "3g", 0.7455, 0, 0.5], ["Pd", "1a", 0, 0, 0], ["Sn", "2d", "1/3", "2/3", 0.5]], "relaxed_in": "r²SCAN", "starting_structure": "a calculated one from the Open Quantum Materials Database"}, "ground_state": {"method": "r²SCAN", "program": "dft", "energy_above_hull_meV_per_atom": 16, "magnetic_order": "none"}, "notes_on_the_results": {"notes": ["By Löwdin's projections, Sn's valence shell holds 1.34 s and 3.17 p electrons, of which the p orbital along the axis of Vzz holds 0.95 electrons, and the two across it 1.11 each on average. These counts move charge from anions to cations, so they compare only between sites with like neighbours, and to about 0.03 electron. In our tests an imbalance of under 0.2 electron followed the gradient poorly. In a few test crystals an s electron was worth about +3.6 mm/s of shift, and a p electron −0.4."]}, "run_times": {"this_property": ["r²SCAN single point with electric field gradients (9 atoms, 2,300 k-points): 19 s on 16 vCPUs (AMD EPYC).", "r²SCAN single point with electric field gradients (9 atoms, 1,152 k-points): 38 s on 4 vCPUs (AMD EPYC).", "r²SCAN single point (9 atoms, 504 k-points): 34 s on 4 vCPUs (AMD EPYC).", "Together these used 9.9 vCPU-minutes."]}}